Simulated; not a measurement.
{"formula": "Pd5AuSn3", "space_group": "P6_3/mcm", "property": "electric field gradients and quadrupole couplings", "method": {"name": "r²SCAN", "program": "our DFT code", "known_error": "These runs use's own PAW data, which differ from the ground state's."}, "notes": ["The gradients are for atoms at rest. Vzz is the tensor's principal value of largest size. A coupling is the size of eQVzz/h, for the isotope's tabulated quadrupole moment Q (Stone, IAEA, INDC(NDS)-0833, 2021). A site's number counts its element's sites in the structure's order.", "Spin–orbit coupling is left out, which can move the gradients at and beside Au and Sn. In our tests it moved some heavy elements' by next to nothing, and Bi's in Bi₂Se₃ by over half."], "caution": "Some of these results are doubtful; see the notes after them.", "values": {"sites": {"Pd1": {"Vzz_1e21_V_per_m2": -5.29, "asymmetry": 0.0, "isotope": "105Pd", "quadrupole_coupling_size_MHz": 84.4, "highest_NQR_line_MHz": 25.3}, "Pd2": {"Vzz_1e21_V_per_m2": -2.46, "asymmetry": 0.24, "isotope": "105Pd", "quadrupole_coupling_size_MHz": 39.3, "highest_NQR_line_MHz": 11.7}, "Au": {"Vzz_1e21_V_per_m2": -13.3, "asymmetry": 0.0, "Vzz_axis": "along c (towards a neighbouring Au)", "isotope": "197Au", "quadrupole_coupling_size_MHz": 176, "highest_NQR_line_MHz": 88.1}, "Sn": {"Vzz_1e21_V_per_m2": 11.5, "asymmetry": 0.25}}}, "structure": {"cell": {"a": 7.934, "c": 5.665}, "sites": [["Pd", "4d", "1/3", "2/3", 0], ["Pd", "6g", 0.3027, 0, 0.25], ["Au", "2b", 0, 0, 0], ["Sn", "6g", 0.6339, 0, 0.25]], "relaxed_in": "r²SCAN", "starting_structure": "a calculated one from the Alexandria database"}, "ground_state": {"method": "r²SCAN", "program": "our DFT code", "energy_above_hull_meV_per_atom": 22, "magnetic_order": "none"}, "notes_on_the_results": {"notes": ["By Löwdin's projections in our DFT code, Au's d orbitals hold 9.73 electrons, and dxy + dx²−y² − (dxz + dyz)/2 − dz² is +0.01, with z along the axis of Vzz. These counts move charge from anions to cations, so they compare only between sites with like neighbours, and to about 0.03 electron. A positive imbalance makes Vzz more positive, but uneven p orbitals, which aren't counted, often outweigh it.", "The gradient at Pd1 and Pd2 is what is left of large parts that cancel. In our repeats of gradients over 0.3 × 10²¹ V/m² that passed our other checks, our DFT code's and VASP's sizes differed by over a quarter at 3 of 36 sites of Pd.", "The gradient at Au is less sure than the known error says. Those of linear gold(I) were 11 to 38% too small, and those of square-planar gold(III) up to 1.9 mm/s off, most of all where the measured one is near zero.", "At Pd1, Pd2 and Sn, a coarser mesh of k-points may change the gradient by up to a quarter, or by 0.04 × 10²¹ V/m² where it is small."]}, "run_times": {"this_property": ["Our DFT code, r²SCAN single point with electric field gradients (18 atoms, 704 k-points): 87 s on 4 vCPUs (Intel Xeon).", "Our DFT code, r²SCAN single point with electric field gradients on a coarser k-mesh as a check (18 atoms, 441 k-points): 80 s on 4 vCPUs (Intel Xeon).", "Our DFT code, r²SCAN single point (18 atoms, 441 k-points): 17 s on 16 vCPUs (AMD EPYC).", "Together these used 16 vCPU-minutes."]}}